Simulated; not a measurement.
{"formula": "Ba2Ag7In12", "space_group": "P-6", "property": "Bader charges", "method": {"name": "r²SCAN, with Bader's analysis of the density", "program": "our DFT code", "known_error": "In our tests on over 100 crystals, our DFT code's and VASP's mean charges of an element differed by 0.01 e in the median, and by about 0.3 e at most, in perchlorates, where our DFT code's match a calculation with all the electrons."}, "notes": ["Sites are numbered by element in the order of the structure's list, and are given only where an element's atoms differ by 0.05 e or more.", "A Bader charge is not an oxidation state: in a salt it's usually smaller, and in an alloy it also counts how the atoms share the space.", "Our own script averages the atoms' charges, and gives any maximum of the density on a bond between two like atoms of a non-metal or metalloid to those atoms.", "Electrons between the atoms, as in an electride, count as an atom's unless the density has a maximum there."], "values": {"mean_charges_e": {"Ba": 1.26, "Ag": -0.56, "In": 0.12}, "charges_of_unlike_sites_e": {"Ag1": -0.47, "Ag2": -0.54, "Ag3": -0.61, "In1": 0.04, "In2": 0.17, "In3": 0.02, "In4": 0.24}, "mean_basin_volumes_Å3": {"Ba": 28.3, "Ag": 23.6, "In": 24.4}}, "structure": {"cell": {"a": 11.34, "c": 4.627}, "sites": [["Ba", "1a", 0, 0, 0], ["Ba", "1d", "1/3", "2/3", 0.5], ["Ag", "1e", "2/3", "1/3", 0], ["Ag", "3j", 0.0562, 0.452, 0], ["Ag", "3k", 0.2515, 0.2259, 0.5], ["In", "3j", 0.1187, 0.7282, 0], ["In", "3j", 0.3799, 0.1897, 0], ["In", "3k", 0.0354, 0.2807, 0.5], ["In", "3k", 0.5425, 0.4283, 0.5]], "relaxed_in": "r²SCAN", "starting_structure": "a calculated one from the Alexandria database"}, "ground_state": {"method": "r²SCAN", "program": "our DFT code", "energy_above_hull_meV_per_atom": 56, "magnetic_order": "none"}, "run_times": {"this_property": ["Our DFT code, r²SCAN single point with Bader charges (21 atoms, 275 k-points): 54 s on 16 vCPUs (Intel Xeon)."]}}